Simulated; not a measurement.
{"formula": "Lu2Rh3Cd", "space_group": "P-3m1", "property": "electric field gradients and quadrupole couplings", "method": {"name": "r²SCAN", "program": "dft", "known_error": "In our tests on 74 crystals, 83 quadrupole couplings of various elements lay typically 10% from the measured ones, and within 25% four times in five, though small ones can be far off."}, "notes": ["The gradients are for atoms at rest. Vzz is the tensor's principal value of largest size. A coupling is the size of eQVzz/h, for the isotope's tabulated quadrupole moment Q (Stone, IAEA, INDC(NDS)-0833, 2021). A site's number counts its element's sites in the structure's order.", "Spin–orbit coupling is left out, which can move the gradients at and beside Lu. In our tests it moved some heavy elements' by next to nothing, and Bi's in Bi₂Se₃ by over half."], "caution": "Some of these results are doubtful; see the notes after them.", "values": {"sites": {"Lu": {"Vzz_1e21_V_per_m2": 3.85, "asymmetry": 0.0, "Vzz_axis": "along c (towards a neighbouring Rh)", "isotope": "175Lu", "quadrupole_coupling_size_MHz": 325, "highest_NQR_line_MHz": 69.7}, "Rh1": {"Vzz_1e21_V_per_m2": -5.33, "asymmetry": 0.0}, "Rh2": {"Vzz_1e21_V_per_m2": 5.56, "asymmetry": 0.0}, "Cd": {"Vzz_1e21_V_per_m2": -2.32, "asymmetry": 0.0}}}, "structure": {"cell": {"a": 4.656, "c": 5.614}, "sites": [["Lu", "2d", "1/3", "2/3", 0.1848], ["Rh", "1a", 0, 0, 0], ["Rh", "2d", "1/3", "2/3", 0.68], ["Cd", "1b", 0, 0, 0.5]], "relaxed_in": "r²SCAN", "starting_structure": "a guess, made by putting other elements into another crystal's structure, and relaxing or resizing it with learned potentials"}, "ground_state": {"method": "r²SCAN", "program": "dft", "energy_above_hull_meV_per_atom": 0, "magnetic_order": "none"}, "notes_on_the_results": {"notes": ["At Rh1, Rh2 and Cd, a coarser mesh of k-points may change the gradient by up to a quarter, or by 0.04 × 10²¹ V/m² where it is small."]}, "run_times": {"this_property": ["r²SCAN single point with electric field gradients (6 atoms, 3,888 k-points): 12 s on 16 vCPUs (AMD EPYC).", "r²SCAN single point with electric field gradients (6 atoms, 2,304 k-points): 25 s on 4 vCPUs (AMD EPYC).", "Together these used 4.9 vCPU-minutes."]}}